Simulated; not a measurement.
{"formula": "Nb2Ni2Au", "space_group": "P4/mbm", "property": "plasma frequency and Fermi velocity", "method": {"name": "r²SCAN", "program": "The DFT code and BoltzTraP2 26.3.1", "known_error": "In our tests on 28 metals, its plasma frequencies missed the measured ones by 13% in the median and were mostly too high, most of all in the magnets Fe and FeSn, at 1.7 and 2.6 times the measured."}, "notes": ["BoltzTraP2 interpolated the bands from 357 irreducible k-points. The sums over the Fermi surface are at 300 K, without spin–orbit coupling. The plasma frequency is Drude's, unscreened. All electrons are taken to have one mean free path λ, which isn't calculated. Correlations that make electrons heavier are left out."], "values": {"plasma_frequency_eV": 3.3, "rms_fermi_velocity_1e5_m_per_s": 2.96, "resistivity_times_mean_free_path_1e-16_ohm_m2": 14.2, "lowest_plasma_frequency_eV": 2.65, "highest_plasma_frequency_eV": 4.33, "resistivity_times_mean_free_path_along_best_axis_1e-16_ohm_m2": 8.34, "resistivity_times_mean_free_path_along_worst_axis_1e-16_ohm_m2": 21.7}, "structure": {"cell": {"a": 6.757, "c": 3.238}, "sites": [["Nb", "4g", 0.1727, 0.6727, 0], ["Ni", "4h", 0.3742, 0.8742, 0.5], ["Au", "2b", 0, 0, 0.5]], "relaxed_in": "r²SCAN", "starting_structure": "a calculated one from the Alexandria database"}, "ground_state": {"method": "r²SCAN", "program": "dft", "energy_above_hull_meV_per_atom": 52, "magnetic_order": "none"}, "notes_on_the_results": {"notes": ["The plasma frequency is 2.65 eV in the ab plane and 4.33 along c, with a root mean square of 3.30. On their own k-mesh, these sums have 0.71 states per eV and atom at the Fermi level.", "The resistivity times λ is 21.7 × 10⁻¹⁶ Ω m² in the ab plane and 8.34 along c, with a harmonic mean of 14.2."]}, "run_times": {"this_property": ["r²SCAN single point with band energies (10 atoms, 300 k-points, bands at 64 k-points): 26 s on 4 vCPUs (AMD EPYC).", "r²SCAN single point with band energies, 4 runs (10 atoms, 300 k-points): from 6 s (bands at 150 k-points) to 15 s (bands at 320 k-points) on 16 vCPUs (AMD EPYC), summing to 44 s.", "BoltzTraP2, band interpolation and Boltzmann transport, 3 runs (10 atoms): from 4 s (9 bands, 64 irreducible k-points) to 4 s (8 bands, 357 irreducible k-points) on 4 vCPUs (Intel Xeon), summing to 12 s.", "Together these used 14 vCPU-minutes."]}}